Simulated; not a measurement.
{"formula": "Ti2TaMo2", "space_group": "R-3m", "property": "Bader charges", "method": {"name": "r²SCAN, with Bader's analysis of the density", "program": "our DFT code", "known_error": "In our tests on over 100 crystals, our DFT code's and VASP's mean charges of an element differed by 0.01 e in the median, and by about 0.3 e at most, in perchlorates, where our DFT code's match a calculation with all the electrons."}, "notes": ["A Bader charge is not an oxidation state: in a salt it's usually smaller, and in an alloy it also counts how the atoms share the space.", "Our own script averages the atoms' charges, and gives any maximum of the density on a bond between two like atoms of a non-metal or metalloid to those atoms.", "Electrons between the atoms, as in an electride, count as an atom's unless the density has a maximum there.", "The values leave out spin–orbit coupling."], "caution": "The crystal's structure or ground state is in some doubt; see the notes after the results.", "structure": {"cell": {"a": 4.505, "c": 14.006}, "sites": [["Ti", "6c", 0, 0, 0.2107], ["Ta", "3a", 0, 0, 0], ["Mo", "6c", 0, 0, 0.407]], "relaxed_in": "r²SCAN", "starting_structure": "a calculated one from the Alexandria database"}, "values": {"mean_charges_e": {"Ti": 1.1, "Ta": 0.03, "Mo": -1.12}, "mean_basin_volumes_Å3": {"Ti": 10.9, "Ta": 18.6, "Mo": 20.8}}, "ground_state": {"method": "r²SCAN", "program": "our DFT code", "energy_above_hull_meV_per_atom": 0, "magnetic_order": "ferromagnetic", "kind_of_order_is_decided_in_this_method": false}, "notes_on_the_results": {"notes": ["The remaining notes are on the crystal's structure and ground state.", "The magnetic order is undecided, since the lowest states are too close to rank with confidence. DFT often gives a metal weak moments that the real one lacks, so this one's may not be real."]}, "run_times": {"this_property": ["Our DFT code, r²SCAN single point with Bader charges (5 atoms, 11×11×11 k-mesh, spin-polarised): 1.7 min on 4 vCPUs (AMD EPYC)."]}}